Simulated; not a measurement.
{"formula": "W2MoTe2Se4", "space_group": "P3m1", "property": "dielectric response", "method": {"name": "r²SCAN perturbation theory for the field, and r²SCAN+rVV10 finite displacements for the vibrations, at 0 K", "program": "dft", "known_error": "In our tests against measurements, in r²SCAN, electronic permittivities over 5, in transition metals' compounds, were typically 16% too high (12 crystals), and static ones under 20 in those compounds were 13% off (10, mostly measured at room temperature)."}, "notes": ["In our tests on crystals that have gaps under 1.5 eV and no Pb or Bi, the electronic permittivity was up to 40% off.", "The indices and the reflectance, at normal incidence, hold well below the gap and above the vibrations, and the polarisability is by Clausius and Mossotti's relation. A single permittivity is a mean over directions, and the single index and the reflectance follow from the mean electronic permittivity. The principal indices are listed lowest first, and the birefringence is their spread.", "Tensors have x along a and y in the plane of a and b, and a Born tensor is that of the atom at its site's listed position, with a row for each direction of the field. An element's sites are numbered in the structure's order.", "The listed frequencies are harmonic, at Γ and transverse, with each degenerate set given once. Stability away from Γ wasn't calculated.", "The values leave out spin–orbit coupling.", "The remaining notes are on the crystal's structure and ground state.", "Without spin–orbit coupling, a narrow gap in r²SCAN+rVV10 of a compound of Sb, Te, Hg or Tl can be too wide as well as too narrow."], "caution": "Some of these results are doubtful; see the notes after them.", "values": {"static_permittivity": 13.2, "electronic_permittivity": 12.7, "ionic_permittivity": 0.49, "refractive_index": 3.56, "principal_refractive_indices": [2.446, 4.004, 4.004], "birefringence": 1.558, "reflectance_below_the_gap": 0.315, "electronic_polarisability_Å3_per_formula_unit": 39.1, "static_permittivity_tensor": [[16.7, 0, 0], [0, 16.7, 0], [0, 0, 6.03]], "electronic_permittivity_tensor": [[16.0, 0, 0], [0, 16.0, 0], [0, 0, 5.98]], "born_charges_e": [{"site": "W1", "mean": -0.84, "tensor": [[-0.99, 0, 0], [0, -0.99, 0], [0, 0, -0.55]]}, {"site": "W2", "mean": -0.88, "tensor": [[-1.01, 0, 0], [0, -1.01, 0], [0, 0, -0.63]]}, {"site": "Mo", "mean": -2.41, "tensor": [[-3.24, 0, 0], [0, -3.24, 0], [0, 0, -0.75]]}, {"site": "Te1", "mean": 1.19, "tensor": [[1.62, 0, 0], [0, 1.62, 0], [0, 0, 0.35]]}, {"site": "Te2", "mean": 1.2, "tensor": [[1.61, 0, 0], [0, 1.61, 0], [0, 0, 0.37]]}, {"site": "Se1", "mean": 0.44, "tensor": [[0.51, 0, 0], [0, 0.51, 0], [0, 0, 0.3]]}, {"site": "Se2", "mean": 0.45, "tensor": [[0.51, 0, 0], [0, 0.51, 0], [0, 0, 0.34]]}, {"site": "Se3", "mean": 0.43, "tensor": [[0.5, 0, 0], [0, 0.5, 0], [0, 0, 0.29]]}, {"site": "Se4", "mean": 0.43, "tensor": [[0.5, 0, 0], [0, 0.5, 0], [0, 0, 0.28]]}], "infrared_active_frequencies_cm-1": [5, 19, 28, 32, 120, 171, 172, 177, 242, 242, 242, 250, 252, 297, 301, 303], "permittivity_that_each_adds": [0.0, 0.0, 0.0, 0.0, 0.0, 0.0, 0.0, 0.0, 0.01, 0.0, 0.46, 0.0, 0.0, 0.01, 0.01, 0.0], "other_optical_frequencies_cm-1": [], "highest_polar_longitudinal_frequency_cm-1": 303}, "structure": {"cell": {"a": 3.372, "c": 20.933}, "sites": [["W", "1a", 0, 0, 0], ["W", "1b", "1/3", "2/3", 0.311], ["Mo", "1a", 0, 0, 0.6403], ["Te", "1b", "1/3", "2/3", 0.5514], ["Te", "1b", "1/3", "2/3", 0.7292], ["Se", "1a", 0, 0, 0.2327], ["Se", "1a", 0, 0, 0.3894], ["Se", "1b", "1/3", "2/3", 0.0784], ["Se", "1b", "1/3", "2/3", 0.9216]], "relaxed_in": "r²SCAN+rVV10", "starting_structure": "a calculated one from the Alexandria database"}, "ground_state": {"method": "r²SCAN+rVV10", "program": "dft", "energy_above_hull_meV_per_atom": 40, "magnetic_order": "none"}, "notes_on_the_results": {"notes": ["The least direct gap is only 0.94 eV in r²SCAN+rVV10, whose gaps are usually too narrow, so the electronic permittivity and the figures that grow with it may be too large. In our tests r²SCAN's ε∞ was 7% above measurement in GaAs, but 29% in Cu₂O, whose band edge has d states.", "Of the 0.49 that the ions add to the mean permittivity, 0.46 comes from the vibration at 242 cm⁻¹ (kinetic energy 67% Mo and 25% Te). The polar vibrations' mean frequency, weighted by what each adds and taken over inverse squares, is 243 cm⁻¹. That leaves out those under 242 cm⁻¹, which together add only 0.01.", "The lowest optical vibration's kinetic energy is 35% Te, 28% W, 24% Se and 13% Mo, and the highest one's 55% Se and 45% W.", "The lowest frequency is too near zero to tell whether the crystal would distort, since for such a vibration a real one under 20 cm⁻¹ can't be told from an imaginary one.", "In this method a strain lowers the structure's energy, so it is mechanically unstable, and these values are for it undistorted."]}, "run_times": {"this_property": ["r²SCAN+rVV10 finite-difference Γ-point phonons with their ground state (9 atoms, 144 k-points): 3.5 min on 16 vCPUs (Intel Xeon).", "r²SCAN DFPT permittivity and Born charges with their ground state (9 atoms, 144 k-points, further k-points of its own for the field's response): 78 s on 16 vCPUs (Intel Xeon).", "Together these used 76 vCPU-minutes."]}}